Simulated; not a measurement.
{"material": "amorphous Be₀.₈Ti₀.₂O₁.₂ on 4H-SiC", "family": "amorphous insulators on GaN and silicon carbide", "design": {"channel": "4H-SiC", "host": "Be", "guest": "Ti", "share": 0.2, "nitrogen": 0}, "what": "one cell of amorphous Be₀.₈Ti₀.₂O₁.₂", "formula": "Be48Ti12O72", "method": "Quenched from the melt with the learned potential PET-MAD, which also gave the vibrations, and relaxed with its cell in r²SCAN (our DFT code). The gap with vibrations is from one snapshot, so its difference from the gap at rest is noisy. A gap is at Γ. It passes over one filled level for every 20 anions, and up to as many empty ones that are spread over fewer than ten atoms. The optical permittivity is from r²SCAN in VASP.", "check_against_measurements": {"summary": "Barriers for holes were compared with 18 photoemission values from three groups, mostly of simple oxides on GaN. A change of insulator within one group's values was 0.63 eV off, against 1.03 eV for predicting no change, but among the metal oxides alone it was hardly better than predicting no change. Barriers for electrons failed the same check (1.6 eV off, no better than no change), and oxynitrides, the interface's own dipole and the other properties are unchecked.", "properties": {"barrier for holes": {"bar": "missed, with an error in a change of 0.63 eV, where 0.5 was allowed and predicting no change gives 1.03", "least_change_taken_as_resolved": "0.65 eV"}}, "failed": {"barrier for electrons": "an error in a change of 1.63 eV, against a bar of 0.50 and 1.60 for predicting no change"}}, "known_limit": "Against 12 measured cases on GaN and SiC, ten of this method's conduction edges were within about 0.8 eV, as often high as low. MgO's was about 3 eV too low, and that of an oxide of Al and Ti 1.5 eV too high. So a change in the barrier for electrons between insulators was no better than predicting none.", "caveats": ["By our own rule, a cell is partly crystallised if its cations' strongest Bragg peak is over half a perfect crystal's. Glassy ones have 0.15 to 0.4 of it, and some lie between.", "The hybrid's gaps of these glasses can miss those of real films by about 2 eV either way. Silica's is 9.9 eV against a measured 8.9 (Afanas'ev and Stesmans, 2000), and MgO's barriers on GaN are 2.3 eV for holes and 0.1 for electrons, against a measured 1.2 and 2.8 (Supardan and colleagues, 2019)."], "quench_ps": 15.6, "partly_crystallised": false, "density_g_cm3": 2.669, "optical_permittivity_zz": 3.166, "gap_ev": {"r2scan": 3.585, "hse06": 4.891, "dielectric_dependent_pbe0": 6.37, "dielectric_dependent_pbe0_with_vibrations": 5.864}, "cations": {"Be": {"anions_around": 3.521, "median_bond_angstrom": 1.598}, "Ti": {"anions_around": 5.0, "median_bond_angstrom": 1.883}}, "largest_force_left_ev_angstrom": 0.048, "structure_from_learned_potential": {"lattice_angstrom": [[11.009, 0.0, 0.0], [0.0, 11.009, 0.0], [0.0, 0.0, 11.009]], "sites_fractional": [["O", 0.4888, 0.8319, 0.0946], ["O", 0.8009, 0.1257, 0.7066], ["O", 0.7131, 0.4759, 0.2548], ["Be", 0.7702, 0.0164, 0.5167], ["Be", 0.2451, 0.5489, 0.9928], ["Ti", 0.2078, 0.6529, 0.3054], ["O", 0.509, 0.9954, 0.904], ["O", 0.961, 0.2266, 0.86], ["Be", 0.3021, 0.3152, 0.9218], ["O", 0.4568, 0.7246, 0.5044], ["Be", 0.1176, 0.4268, 0.4639], ["Ti", 0.0335, 0.5977, 0.6634], ["O", 0.9859, 0.3693, 0.4336], ["Be", 0.5838, 0.7243, 0.1157], ["Ti", 0.11, 0.1331, 0.9069], ["O", 0.7141, 0.7841, 0.1], ["Be", 0.4543, 0.2012, 0.7425], ["Be", 0.607, 0.4639, 0.1637], ["O", 0.1075, 0.5601, 0.3995], ["Be", 0.5366, 0.9735, 0.0471], ["Be", 0.823, 0.2016, 0.8249], ["Be", 0.3432, 0.9811, 0.6407], ["O", 0.2646, 0.1164, 0.2261], ["Be", 0.4281, 0.1063, 0.9418], ["O", 0.0405, 0.1165, 0.6001], ["O", 0.4403, 0.314, 0.2617], ["Be", 0.4332, 0.9024, 0.8282], ["O", 0.8411, 0.8978, 0.274], ["O", 0.4537, 0.1093, 0.086], ["O", 0.8478, 0.3876, 0.0705], ["O", 0.1836, 0.2643, 0.8342], ["O", 0.103, 0.7129, 0.1939], ["O", 0.4994, 0.2593, 0.4882], ["O", 0.1, 0.8749, 0.993], ["O", 0.0439, 0.7597, 0.6013], ["Ti", 0.0395, 0.346, 0.7501], ["O", 0.6539, 0.0263, 0.131], ["Be", 0.8333, 0.4743, 0.1872], ["Ti", 0.581, 0.1758, 0.1865], ["Be", 0.9777, 0.9115, 0.3055], ["Ti", 0.9768, 0.2817, 0.1154], ["O", 0.6442, 0.0755, 0.5354], ["Be", 0.7524, 0.552, 0.5643], ["Be", 0.9073, 0.1692, 0.6139], ["O", 0.4366, 0.8889, 0.6869], ["O", 0.4368, 0.6575, 0.7431], ["O", 0.8921, 0.5524, 0.5916], ["O", 0.0491, 0.1426, 0.0615], ["O", 0.9315, 0.6506, 0.0068], ["Be", 0.2479, 0.9256, 0.9851], ["O", 0.5894, 0.2472, 0.707], ["Be", 0.1327, 0.8495, 0.1385], ["Ti", 0.0426, 0.8426, 0.848], ["O", 0.8815, 0.8539, 0.8651], ["Be", 0.5872, 0.3014, 0.8575], ["Be", 0.5897, 0.1537, 0.4265], ["O", 0.2285, 0.3394, 0.4065], ["O", 0.9414, 0.5485, 0.2223], ["Be", 0.2054, 0.2009, 0.4177], ["O", 0.227, 0.7686, 0.4283], ["O", 0.9008, 0.2263, 0.2499], ["Be", 0.9484, 0.8141, 0.5083], ["O", 0.5053, 0.0861, 0.3259], ["O", 0.6557, 0.5261, 0.6669], ["Be", 0.3939, 0.1716, 0.5355], ["O", 0.7111, 0.6484, 0.8745], ["O", 0.3068, 0.1145, 0.4498], ["O", 0.1117, 0.5343, 0.0245], ["Be", 0.3601, 0.7778, 0.0156], ["Be", 0.0108, 0.0691, 0.4669], ["O", 0.682, 0.2046, 0.3273], ["O", 0.0783, 0.6787, 0.8163], ["Be", 0.6801, 0.4881, 0.3878], ["Be", 0.3552, 0.0592, 0.3288], ["O", 0.2983, 0.458, 0.893], ["Ti", 0.4222, 0.5105, 0.7973], ["O", 0.3816, 0.1197, 0.6633], ["Be", 0.132, 0.0726, 0.2477], ["O", 0.2873, 0.2875, 0.0645], ["Be", 0.732, 0.3256, 0.0216], ["O", 0.9152, 0.3124, 0.644], ["Be", 0.3993, 0.602, 0.1598], ["Be", 0.0286, 0.5797, 0.9184], ["Be", 0.6732, 0.1399, 0.6561], ["O", 0.6281, 0.8587, 0.3119], ["O", 0.6171, 0.3268, 0.1038], ["O", 0.0934, 0.3357, 0.2135], ["O", 0.7414, 0.4122, 0.4961], ["Ti", 0.7628, 0.7888, 0.3918], ["O", 0.0892, 0.0038, 0.7976], ["O", 0.9869, 0.4831, 0.8134], ["O", 0.6857, 0.6346, 0.4518], ["Be", 0.4416, 0.7575, 0.6425], ["Be", 0.1199, 0.0257, 0.6612], ["O", 0.2926, 0.5088, 0.2196], ["Be", 0.31, 0.1432, 0.0954], ["Be", 0.9775, 0.5986, 0.3461], ["O", 0.8644, 0.1129, 0.4664], ["O", 0.4265, 0.4167, 0.658], ["Ti", 0.5759, 0.3888, 0.5971], ["Be", 0.7203, 0.9066, 0.1926], ["O", 0.3412, 0.6406, 0.0332], ["Be", 0.0166, 0.2781, 0.3322], ["O", 0.2749, 0.8651, 0.1159], ["O", 0.438, 0.2394, 0.8758], ["O", 0.3758, 0.7036, 0.2699], ["O", 0.1193, 0.4579, 0.6216], ["O", 0.2138, 0.9409, 0.6054], ["O", 0.3902, 0.9108, 0.3307], ["O", 0.024, 0.9221, 0.4456], ["O", 0.5434, 0.5881, 0.1403], ["Be", 0.5247, 0.9467, 0.3302], ["Be", 0.1462, 0.8485, 0.518], ["Be", 0.4653, 0.3581, 0.3895], ["O", 0.7185, 0.2589, 0.9015], ["Be", 0.3816, 0.8373, 0.2033], ["O", 0.8034, 0.8767, 0.5246], ["O", 0.0834, 0.1476, 0.3658], ["Ti", 0.8039, 0.7405, 0.9636], ["O", 0.9136, 0.7125, 0.4021], ["O", 0.5685, 0.4487, 0.862], ["O", 0.3262, 0.8466, 0.8969], ["O", 0.5288, 0.4793, 0.4357], ["O", 0.077, 0.9502, 0.2203], ["Be", 0.8878, 0.4, 0.5312], ["Be", 0.3691, 0.7819, 0.4025], ["O", 0.2672, 0.0718, 0.9679], ["Ti", 0.2762, 0.3469, 0.2239], ["Be", 0.5408, 0.6234, 0.4647], ["Be", 0.0243, 0.6066, 0.1182], ["Be", 0.658, 0.545, 0.8059], ["Be", 0.8146, 0.1823, 0.3505]]}, "structure_after_r2scan": {"lattice_angstrom": [[11.212, 0.199, 0.039], [0.199, 10.602, -0.094], [0.039, -0.094, 11.303]], "sites_fractional": [["O", 0.4851, 0.8264, 0.0979], ["O", 0.7984, 0.1269, 0.6955], ["O", 0.7114, 0.4836, 0.2587], ["Be", 0.7778, 0.0151, 0.5051], ["Be", 0.2424, 0.5457, 0.9939], ["Ti", 0.2071, 0.6581, 0.296], ["O", 0.521, 0.986, 0.909], ["O", 0.9594, 0.2181, 0.8327], ["Be", 0.3001, 0.3113, 0.9215], ["O", 0.451, 0.7314, 0.5074], ["Be", 0.1344, 0.4387, 0.4714], ["Ti", 0.0238, 0.6038, 0.6667], ["O", 0.9877, 0.406, 0.4276], ["Be", 0.5799, 0.7142, 0.1187], ["Ti", 0.1014, 0.1382, 0.9111], ["O", 0.7083, 0.7686, 0.1025], ["Be", 0.4508, 0.2089, 0.7388], ["Be", 0.6075, 0.4551, 0.1705], ["O", 0.1249, 0.5611, 0.3902], ["Be", 0.5344, 0.9637, 0.0516], ["Be", 0.823, 0.1959, 0.8148], ["Be", 0.336, 0.988, 0.6439], ["O", 0.27, 0.1228, 0.2306], ["Be", 0.4679, 0.1154, 0.9452], ["O", 0.0301, 0.0964, 0.6013], ["O", 0.4473, 0.3164, 0.263], ["Be", 0.4322, 0.9036, 0.8353], ["O", 0.8461, 0.8848, 0.2661], ["O", 0.4533, 0.1054, 0.0836], ["O", 0.8357, 0.3968, 0.0685], ["O", 0.1799, 0.2626, 0.8369], ["O", 0.0937, 0.7184, 0.1924], ["O", 0.4995, 0.2586, 0.4863], ["O", 0.0978, 0.8756, 0.0023], ["O", 0.0489, 0.7519, 0.5867], ["Ti", 0.0394, 0.34, 0.7436], ["O", 0.6518, 0.0168, 0.1327], ["Be", 0.8234, 0.4847, 0.1832], ["Ti", 0.5825, 0.1713, 0.1911], ["Be", 0.9791, 0.9122, 0.2962], ["Ti", 0.9788, 0.3227, 0.1348], ["O", 0.6506, 0.0722, 0.5275], ["Be", 0.7469, 0.5537, 0.5671], ["Be", 0.9054, 0.1669, 0.6105], ["O", 0.4297, 0.8964, 0.6968], ["O", 0.4301, 0.6604, 0.7424], ["O", 0.8817, 0.5607, 0.6039], ["O", 0.0231, 0.1886, 0.0477], ["O", 0.9289, 0.6542, 0.0091], ["Be", 0.2406, 0.9244, 0.9922], ["O", 0.5878, 0.2452, 0.7045], ["Be", 0.1298, 0.8561, 0.1412], ["Ti", 0.0248, 0.8503, 0.8685], ["O", 0.8662, 0.8737, 0.8903], ["Be", 0.5985, 0.304, 0.8446], ["Be", 0.5942, 0.151, 0.4225], ["O", 0.2398, 0.3425, 0.4232], ["O", 0.9514, 0.5224, 0.2132], ["Be", 0.2123, 0.2029, 0.4284], ["O", 0.2304, 0.7752, 0.4185], ["O", 0.9071, 0.2527, 0.2638], ["Be", 0.9555, 0.8, 0.492], ["O", 0.51, 0.0833, 0.3257], ["O", 0.6473, 0.528, 0.6632], ["Be", 0.3938, 0.1749, 0.5334], ["O", 0.716, 0.6506, 0.8647], ["O", 0.3135, 0.1081, 0.4504], ["O", 0.1094, 0.5333, 0.0215], ["Be", 0.3609, 0.7763, 0.0201], ["Be", 0.0114, 0.0637, 0.4663], ["O", 0.6846, 0.2015, 0.324], ["O", 0.0618, 0.6871, 0.817], ["Be", 0.6847, 0.4892, 0.392], ["Be", 0.3628, 0.0598, 0.3292], ["O", 0.294, 0.4569, 0.8897], ["Ti", 0.4195, 0.5136, 0.805], ["O", 0.3751, 0.1319, 0.6597], ["Be", 0.14, 0.0803, 0.2622], ["O", 0.2922, 0.29, 0.0637], ["Be", 0.7331, 0.3199, 0.0184], ["O", 0.9259, 0.313, 0.6284], ["Be", 0.3972, 0.5934, 0.1566], ["Be", 0.0243, 0.5789, 0.918], ["Be", 0.6728, 0.1364, 0.6479], ["O", 0.6352, 0.8489, 0.3097], ["O", 0.624, 0.3171, 0.1058], ["O", 0.1102, 0.3323, 0.2316], ["O", 0.7474, 0.4122, 0.4947], ["Ti", 0.7736, 0.7761, 0.3856], ["O", 0.0859, 0.9957, 0.8028], ["O", 0.9874, 0.4797, 0.8146], ["O", 0.6821, 0.6372, 0.4568], ["Be", 0.4343, 0.7629, 0.644], ["Be", 0.1113, 0.0105, 0.6675], ["O", 0.2881, 0.5066, 0.2104], ["Be", 0.3094, 0.137, 0.0937], ["Be", 0.9856, 0.5479, 0.3523], ["O", 0.8673, 0.1157, 0.4589], ["O", 0.4244, 0.4139, 0.6661], ["Ti", 0.5657, 0.3928, 0.5944], ["Be", 0.7209, 0.8943, 0.1949], ["O", 0.341, 0.6344, 0.032], ["Be", 0.0239, 0.2885, 0.3416], ["O", 0.2715, 0.8629, 0.1217], ["O", 0.4404, 0.2378, 0.8737], ["O", 0.3763, 0.6968, 0.2681], ["O", 0.1174, 0.4653, 0.6197], ["O", 0.2131, 0.9365, 0.606], ["O", 0.3965, 0.9084, 0.3263], ["O", 0.0255, 0.913, 0.4319], ["O", 0.5387, 0.5769, 0.1377], ["Be", 0.5293, 0.9377, 0.3277], ["Be", 0.1493, 0.8458, 0.5132], ["Be", 0.4633, 0.3603, 0.39], ["O", 0.7215, 0.2566, 0.8959], ["Be", 0.3795, 0.8337, 0.204], ["O", 0.8146, 0.8705, 0.5124], ["O", 0.0898, 0.1541, 0.381], ["Ti", 0.7963, 0.7409, 0.9654], ["O", 0.9136, 0.6825, 0.3966], ["O", 0.5689, 0.4533, 0.8584], ["O", 0.3298, 0.8512, 0.9076], ["O", 0.5279, 0.4818, 0.4399], ["O", 0.0732, 0.9692, 0.2174], ["Be", 0.8898, 0.4106, 0.5312], ["Be", 0.3688, 0.7811, 0.3997], ["O", 0.2388, 0.0725, 0.9873], ["Ti", 0.2809, 0.3393, 0.2213], ["Be", 0.5412, 0.6306, 0.4668], ["Be", 0.0231, 0.6097, 0.1169], ["Be", 0.6533, 0.5501, 0.7992], ["Be", 0.8176, 0.1947, 0.3501]]}, "run_times": ["r²SCAN and HSE06 on the channel's crystal in our DFT code (8 atoms): 8 s on 16 vCPUs (Intel Xeon).", "melt, quench and vibrations of the glass with PET-MAD, 6 runs (132 atoms): 2,782 to 10,249 s each on 4 vCPUs (AMD EPYC).", "r²SCAN relaxation of the glass in our DFT code, 6 runs (132 atoms): 163 to 365 s each on 16 vCPUs (AMD EPYC, Intel Xeon).", "levels of the glass in our DFT code, once with HSE06 and twice with dielectric-dependent PBE0, 6 runs (132 atoms): 193 to 381 s each on 16 vCPUs (AMD EPYC).", "melt and quench of the insulator on the channel with PET-MAD, 10 runs (301 atoms): 972 to 2,276 s each on 16 vCPUs (AMD EPYC).", "r²SCAN relaxation of the stack in our DFT code, 10 runs (397 atoms): 148 to 316 s each on 16 vCPUs (AMD EPYC, Intel Xeon)."]}